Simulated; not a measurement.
{"formula": "Sc12In3Al", "space_group": "P4/mmm", "property": "magnetic ground state among collinear orders", "method": {"name": "r²SCAN", "program": "dft", "known_error": "On metals with no moment on V to Ni or in an f shell in our tests, it told rightly whether a magnet has a net moment or is an antiferromagnet in 4 of 7, gave moments to 7 of 18 that have no magnetic order, and made weak magnets' moments several times too large. Its competing phases and elements may have used any of our builds. Put on one zero, their energies agreed within 0.13 meV per atom in nine of ten, but about one magnetic run in fifty ended in another state."}, "notes": ["The moments are spins alone, and a site's is that within a sphere whose radius is about 0.4 of its atom's shortest bond.", "A label such as Sc1 counts that element's sites, in the structure's order.", "The polarisation is averaged over about 0.1 eV.", "r²SCAN can give a metal moments that are too large, or that the real one lacks, and can choose the wrong order."], "caution": "Some of these results are doubtful; see the notes after them.", "structure": {"cell": {"a": 4.505, "c": 18.014}, "sites": [["Sc", "1a", 0, 0, 0], ["Sc", "1b", 0, 0, 0.5], ["Sc", "2g", 0, 0, 0.2516], ["Sc", "4i", 0, 0.5, 0.126], ["Sc", "4i", 0, 0.5, 0.3785], ["In", "1c", 0.5, 0.5, 0], ["In", "2h", 0.5, 0.5, 0.2518], ["Al", "1d", 0.5, 0.5, 0.5]], "relaxed_in": "r²SCAN", "starting_structure": "a calculated one from the Alexandria database"}, "values": {"magnetic_order": "ferromagnetic", "kind_of_order_is_decided_in_this_method": true, "net_moment_μB_per_formula_unit": 7.46, "magnetisation_T": 0.24, "site_moments_μB": {"Sc1": 0.46, "Sc2": 0.49, "Sc3": 0.46, "Sc4": 0.49, "Sc5": 0.44, "In1": -0.07, "In2": -0.07, "Al": -0.07}, "spin_polarisation_at_fermi_level_percent": 68, "list_of_orders": [{"order": "parallel spins", "energy_meV_per_magnetic_atom": 0}, {"order": "spins opposed in none of the Sc1–Sc4 pairs at 3.20 Å and all of the Sc2–Sc3 pairs at 4.47 Å (0.5 μB on only 2/3 of the Sc)", "energy_meV_per_magnetic_atom": 9.2}, {"order": "spins opposed in all of the Sc1–Sc4 pairs at 3.20 Å and none of the Sc2–Sc3 pairs at 4.47 Å", "energy_meV_per_magnetic_atom": 10.0}]}, "ground_state": {"method": "r²SCAN", "program": "dft", "energy_above_hull_meV_per_atom": 23}, "notes_on_the_results": {"notes": ["By their coarse meshes of k-points, the list's energies can be several meV off.", "This is the lowest state found from 37 collinear starts. The list's distances and energies, per Sc, are from rougher runs with fewer k-points, on the structure relaxed from parallel spins. With the two compared states relaxed and with the full k-points, the best other state lies 9.3 meV per Sc higher. The list leaves out further states, from +14.4 up."]}}